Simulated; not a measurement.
{"formula": "GdScSi", "space_group": "I4/mmm", "property": "magnetic moments under pressure", "method": {"name": "r²SCAN, from cells of slightly less and more volume with the shape and atoms relaxed, at 0 K", "program": "dft", "known_error": "In our tests of r²SCAN on three strongly magnetic metals, the net moment's fall with pressure was within 12% of the measured one in two of them, but three times too small in YFe₂, and in 29 crystals whose d ln m/d ln V was 1 or more, another meta-GGA found no magnetic order in half, and typically differed by a factor of two in the rest."}, "notes": ["The remaining notes are on the crystal's structure and ground state.", "r²SCAN can choose the wrong magnetic order in a metal."], "structure": {"cell": {"a": 4.225, "c": 15.597}, "sites": [["Gd", "4e", 0, 0, 0.1784], ["Sc", "4c", 0, 0.5, 0], ["Si", "4e", 0, 0, 0.3759]], "relaxed_in": "r²SCAN", "starting_structure": "a calculated one from the Materials Project"}, "values": {"log_moment_slope_with_log_volume": 0.02, "hydrostatic_bulk_modulus_GPa": 75.1}, "ground_state": {"method": "r²SCAN", "program": "dft", "energy_above_hull_meV_per_atom": 0, "magnetic_order": "ferromagnetic"}, "notes_on_the_results": {"notes": ["With 2% less and more volume (steps of 0.02 in ln V), and the shape and atoms relaxed, in the same magnetic order, the pressure changes by +1.56 and −1.44 GPa, which is a bulk modulus of 75.1 GPa. Each 1% of volume changes a by 0.36% and c by 0.27%.", "The integral of the spin density's size, which is 2.79 μB per atom, changes by −0.04% when squeezed and by +0.03% when stretched, so d ln m/d ln V is 0.02. The net moment changes by +0.005 and −0.007 μB per formula unit."]}, "run_times": {"this_property": ["r²SCAN relaxation in a fixed cell, 5 runs (6 atoms, 800 k-points, spin-polarised): from 15 s (1 step) to 29 s (4 steps) on 16 vCPUs (AMD EPYC), summing to 96 s."]}}